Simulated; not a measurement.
{"formula": "K4Cu3F10", "space_group": "I4/mmm", "property": "a calculation that gave no result", "of": {"calculation": "magnetocrystalline anisotropy", "settings": {"functional": "r2SCAN", "self-consistent": false}}, "method": {"name": "magnetocrystalline anisotropy, for the crystal as relaxed in r²SCAN+U (U = 3 eV on Cu)", "program": "dft"}, "notes": ["The remaining notes are on the crystal's structure and ground state.", "In our tests on five chlorides and bromides, the gap in r²SCAN with a U was up to 1.5 eV too narrow. We have tested no fluoride, whose gap may be several eV too narrow.", "r²SCAN+U can choose the wrong magnetic order, or give one to a crystal that really has none."], "caution": "The crystal's structure or ground state is in some doubt; see the notes after the results.", "structure": {"cell": {"a": 4.137, "c": 27.82}, "sites": [["K", "4e", 0, 0, 0.3004], ["K", "4e", 0, 0, 0.4323], ["Cu", "2a", 0, 0, 0], ["Cu", "4e", 0, 0, 0.1381], ["F", "4c", 0, 0.5, 0], ["F", "4e", 0, 0, 0.0688], ["F", "4e", 0, 0, 0.2062], ["F", "8g", 0, 0.5, 0.1367]], "relaxed_in": "r²SCAN+U (U = 3 eV on Cu)", "starting_structure": "a calculated one from the Alexandria database"}, "ground_state": {"method": "r²SCAN+U", "program": "dft", "energy_above_hull_meV_per_atom": 21, "magnetic_order": "antiferromagnetic"}, "notes_on_the_results": {"notes": ["The anisotropy is not settled, since r²SCAN loses the gap that the crystal has in its ground state; and since the spins' response to spin–orbit coupling could not be solved in second variation. The finest k-mesh has 100 points, with a smearing of 0.1 eV.", "The remaining notes are on the crystal's structure and ground state.", "Learned potentials relaxed some other structures of this formula and put them higher, and DFT didn't calculate them, so one may still be lower.", "In its magnetic order, a distortion strains the crystal by up to 0.4%, which is averaged out in the structure that is given."]}, "run_times": {"this_calculation": ["r²SCAN single point with force-theorem magnetic anisotropy, stopped by an error (34 atoms, 36 k-points, spin-polarised): 89 s on 16 vCPUs (AMD EPYC).", "r²SCAN single point, 2 runs (34 atoms, spin-polarised): 33 s (100 k-points) and 53 s (36 k-points) on 16 vCPUs.", "pymatgen, Ewald sums of magnetic dipoles: 1 s on 4 vCPUs (Intel Xeon).", "Together these used 47 vCPU-minutes."]}}